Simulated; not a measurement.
{"formula": "Ba2YWO6", "space_group": "C2/m", "property": "magnetic ground state among collinear orders", "method": {"name": "r²SCAN+U (U = 3 eV on W)", "program": "dft", "known_error": "On oxides and halides with a U in our tests, it told rightly whether a magnet has a net moment or is an antiferromagnet in 158 of 184, missed measured ordered moments by 0.3 μB on average, and gave an order to 10 of 11 that really have none. Its competing phases and elements may have used one too. Put on one zero, their energies agreed within 0.13 meV per atom in nine of ten, but about one magnetic run in fifty ended in another state."}, "notes": ["The moments are spins alone, and a site's is that within a sphere whose radius is about 0.4 of its atom's shortest bond. That holds only a third to three quarters of a 4d or 5d ion's spin.", "The values with spin–orbit coupling rest on a further run, with no atom moved and the spins started along c. All the others leave it out.", "The gap in r²SCAN+U may be too narrow, but a U on Mo or W can also open a gap in a crystal that is really a metal.", "The magnetic orders were compared without spin–orbit coupling, which is strong on W, and can change which is lowest.", "A U can give moments to a compound with one d electron that really has none, as it does the metal SrVO₃, and VO₂, whose ions really pair."], "caution": "Some of these results are doubtful; see the notes after them.", "values": {"magnetic_order": "antiferromagnetic", "kind_of_order_is_decided_in_this_method": true, "net_moment_μB_per_formula_unit": 0.0, "site_moments_μB": {"W": [0.42, -0.42]}, "with_spin_orbit": {"sizes_of_spin_moments_μB": {"W": 0.4}}, "without_it_on_the_same_k_points": {"sizes_of_spin_moments_μB": {"W": 0.42}}, "list_of_orders": [{"order": "the ground state's order (spins opposed in half of the W–W pairs at 5.92 Å, half at 5.96 Å and all at 5.99 Å)", "energy_meV_per_magnetic_atom": -18.7}, {"order": "spins opposed in half of the W–W pairs at 5.92 Å, half at 5.96 Å and half at 5.99 Å", "energy_meV_per_magnetic_atom": -10.2}, {"order": "spins opposed in none of the W–W pairs at 5.92 Å, all at 5.96 Å and half at 5.99 Å", "energy_meV_per_magnetic_atom": -8.5}, {"order": "spins opposed in all of the W–W pairs at 5.92 Å, none at 5.96 Å and half at 5.99 Å", "energy_meV_per_magnetic_atom": -7.9}, {"order": "parallel spins", "energy_meV_per_magnetic_atom": 0}]}, "structure": {"cell": {"a": 8.467, "b": 8.5, "c": 5.923, "beta": 135.49}, "sites": [["Ba", "4g", 0, 0.2512, 0], ["Y", "2c", 0, 0, 0.5], ["W", "2d", 0, 0.5, 0.5], ["O", "4h", 0, 0.2623, 0.5], ["O", "4i", 0.2496, 0, 0.04], ["O", "4i", 0.2832, 0, 0.5416]], "relaxed_in": "r²SCAN+U (U = 3 eV on W)", "starting_structure": "a calculated one from the Alexandria database"}, "ground_state": {"method": "r²SCAN+U", "program": "dft", "energy_above_hull_meV_per_atom": 0}, "notes_on_the_results": {"notes": ["By their coarse meshes of k-points, the list's energies can be several meV off.", "The lowest calculated mixture of competing phases rests on the fitted energy of W, with which that metal's compounds are usually off by 0.1 eV for each of its atoms, and seldom by over 0.3. Alloys and other metal-rich compounds of W are left out in r²SCAN+U, and one of them might lower the mixture.", "Spins are opposed in half of the W–W pairs at 5.94 Å and in all at 6.00 Å. The spins form alternating (010) layers, 4.3 Å apart.", "This is the lowest state found from seven collinear starts. The list's distances and energies, per W, are from rougher runs with fewer k-points, on the structure relaxed from parallel spins. With the two compared states relaxed and with the full k-points, this state lies 23 meV per W below parallel spins. The list leaves out further states, from +2.4 up.", "The electrons with a U may settle in several states, and this is the lowest that a search found in this cell."]}}